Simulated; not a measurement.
{"formula": "HfZrO4", "space_group": "P-1", "property": "a dopant's or impurity's charge states, levels and formation energy", "of": {"defect": "Au on Hf's site"}, "series": ["Guests on Hf's site in HfZrO4 (P-1)", "Au on Hf's site in different crystals"], "results": {"r²SCAN": {"method": {"name": "r²SCAN supercell at one k-point, searched from several starting structures in PBEsol, with more supplied afterwards, corrected for its size, and set against HSE06's band edges, with the energies of the states that are stable or nearly so from a larger supercell of 144 atoms", "program": "VASP 6.6.1 for the supercells and the alignment of the band edges, and our DFT code for the host's permittivities, gap in HSE06 and competing phases, with our own scripts for the search, the relaxations and the size correction", "known_error": "As it's run here, against 33 measured levels of 4d and 5d metals on a site (21 in Si or Ge), this method was 0.18 eV off on average, or 14% of the gap (35% at worst), and mostly too high, where guessing mid-gap is 26% off. Any that it didn't find in the gap (5) count as at its edge. That passed our mark. The tests of the method as it's run here weren't blind: the calculation, and our rules for which values count, were refined after results on those cases had been seen, though nothing was fitted to them. Formation energies were checked only for 8 interstitial 3d metals in Si, and were 0.43 eV (16%) from measured ones on average, and mostly too low.", "formation_energies": "They are VASP's, all lowered by 0.26 eV, which is our DFT code's difference from it on single points at a charge of −1, each with its own elements. That is because VASP's PAW files here are lighter."}, "values": {"host_band_gap_in_HSE06_eV": 5.38, "stable_charges": [1, -1, -2, -3, -5], "further_charges_may_be_stable": true, "transition_levels": [{"charges": "+1/-1", "above_valence_band_eV": 1.47, "below_conduction_band_eV": 3.91}, {"charges": "-1/-2", "above_valence_band_eV": 3.29, "below_conduction_band_eV": 2.09}, {"charges": "-2/-3", "above_valence_band_eV": 3.42, "below_conduction_band_eV": 1.96}, {"charges": "-3/-5", "above_valence_band_eV": 4.58, "below_conduction_band_eV": 0.8}], "formation_energy_with_fermi_level_at_valence_band_top_eV": {"+1": 2.22, "0": 3.95, "-1": 5.16, "-2": 8.45, "-3": 11.87, "-4": 17.06, "-5": 21.02}, "formation_energy_with_fermi_level_in_mid_gap_eV": 2.47, "growth_for_these_energies": {"favours_the_defect": "most", "chemical_potentials_from_elements_at_0_K_eV": {"Au": 0.0, "Hf": -9.21}, "in_equilibrium_with": ["elemental Au", "O₂ gas at 1000 K and 1 bar", "solid HfO₂ from the Materials Project"]}, "unpaired_electrons": {"+1": 0, "-1": 0, "-2": 1, "-3": 0, "-5": 0}, "capture_of_a_carrier": {"charge_before": -2, "captures": "hole", "zero_phonon_line_eV": 3.28, "relaxation_energy_eV": 1.09, "mean_phonon_energy_meV": 63, "huang_rhys_factor": 17.2, "classical_barrier_to_nonradiative_capture_eV": 1.1, "emission_peak_if_radiative_eV": 2.19, "emission_width_at_300_K_eV": 0.67}}, "bader_charges": {"method": "Bader's partition of r²SCAN's density in our DFT code, on VASP's structures and spins, in units of e. They are usually much smaller than formal charges.", "by_the_cell's_charge": {"+1": {"guest": 1.72, "atom_that_it_replaces": 2.73, "nearest_neighbours": [{"element": "O", "count": 6, "mean_charge": -1.12, "in_the_perfect_crystal": -1.35}]}, "−1": {"guest": 1.24, "atom_that_it_replaces": 2.73, "nearest_neighbours": [{"element": "O", "count": 4, "mean_charge": -1.18, "in_the_perfect_crystal": -1.35}]}, "−2": {"guest": 0.93, "atom_that_it_replaces": 2.73, "nearest_neighbours": [{"element": "O", "count": 4, "mean_charge": -1.24, "in_the_perfect_crystal": -1.35}]}, "−3": {"guest": 0.41, "atom_that_it_replaces": 2.73, "nearest_neighbours": [{"element": "O", "count": 2, "mean_charge": -1.19, "in_the_perfect_crystal": -1.33}]}, "−5": {"guest": -0.48, "atom_that_it_replaces": 2.73, "nearest_neighbours": [{"element": "Zr", "count": 1, "mean_charge": 2.5, "in_the_perfect_crystal": 2.69}, {"element": "O", "count": 1, "mean_charge": -1.23, "in_the_perfect_crystal": -1.33}]}}}, "second_code": {"method": "Our DFT code repeated the stable states in r²SCAN as single points on VASP's structures and spins, with its own PAW files and its own energies of the elements. It then searched each for a lower electronic state, with the spin free and the atoms held. The structures, the band edges, any change in a larger supercell and any hydrogen-like estimate are taken from the first calculation, so those aren't checked.", "levels_above_valence_band": {"(+1/−1)": {"VASP_eV": 1.47, "dft_eV": 1.51, "difference_as_percent_of_the_gap": 0.8}, "(−1/−2)": {"VASP_eV": 3.29, "dft_eV": 3.35, "difference_as_percent_of_the_gap": 1.1}, "(−2/−3)": {"VASP_eV": 3.42, "dft_eV": 3.44, "difference_as_percent_of_the_gap": 0.4}, "(−3/−5)": {"VASP_eV": 4.58, "dft_eV": 4.57, "difference_as_percent_of_the_gap": -0.1}}, "formation_energy_from_the_elements_in_mid_gap": {"VASP_eV": 11.94, "dft_eV": 11.68, "difference_as_percent": -2.2}, "search_by_charge": {"+1": "It found no state more than 0.05 eV lower.", "−1": "It found no state more than 0.05 eV lower.", "−2": "It found no state more than 0.05 eV lower.", "−3": "It found no state more than 0.05 eV lower.", "−5": "It found no state more than 0.05 eV lower."}}, "g0w0": {"method": "Our DFT code ran G₀W₀ from r²SCAN, without spin–orbit coupling, on the host's own cell, with a k-mesh of 3×3×3, and on the defect's closed shells, with the supercell's 72 sites and one k-point. A closed shell's quasiparticle gives the level with the atoms held, and our own code corrects that for the cell's size, taking its charge as a point. VASP's energy of the relaxation that follows is added where an electron leaves, and subtracted where one arrives. A level that takes several electrons at once is the mean of its steps. These levels weren't converged in the cell's size or checked against measurements, and a d or f level can depend strongly on the functional from which G₀W₀ starts.", "host's_gap_eV": 5.74, "levels": {"(+1/−1)": {"r²SCAN's_level_as_percent_of_HSE06's_gap": 27, "G₀W₀'s_level_above_its_valence_band_eV": 1.26, "as_percent_of_its_gap": 22, "steps": [{"from_charge": 1, "to_charge": 0, "G₀W₀'s_level_with_the_atoms_held_eV": 2.76, "r²SCAN's_relaxation_energy_eV": 1.11}, {"from_charge": -1, "to_charge": 0, "G₀W₀'s_level_with_the_atoms_held_eV": 0.24, "r²SCAN's_relaxation_energy_eV": 0.65, "change_in_a_larger_supercell_eV": -0.02}]}, "(−1/−2)": {"r²SCAN's_level_as_percent_of_HSE06's_gap": 61, "G₀W₀'s_level_above_its_valence_band_eV": 3.26, "as_percent_of_its_gap": 57, "steps": [{"from_charge": -1, "to_charge": -2, "G₀W₀'s_level_with_the_atoms_held_eV": 4.45, "r²SCAN's_relaxation_energy_eV": 1.17, "change_in_a_larger_supercell_eV": -0.02}]}, "(−2/−3)": {"r²SCAN's_level_as_percent_of_HSE06's_gap": 64, "G₀W₀'s_level_above_its_valence_band_eV": 3.3, "as_percent_of_its_gap": 57, "steps": [{"from_charge": -3, "to_charge": -2, "G₀W₀'s_level_with_the_atoms_held_eV": 1.5, "r²SCAN's_relaxation_energy_eV": 1.8}]}}}}, "HSE06": {"method": {"name": "HSE06 supercell at one k-point, with the atoms relaxed from where r²SCAN left them after a search in PBEsol, and from the structures that were supplied afterwards, and corrected for its size, with r²SCAN's changes of energy in a larger supercell of 144 atoms", "program": "Our DFT code, after the semilocal runs in VASP 6.6.1, with our own scripts for the search, the relaxations and the size correction", "known_error": "As it's run here, against 33 measured levels of 4d and 5d metals on a site (21 in Si or Ge), this method was 0.12 eV off on average, or 10% of the gap (32% at worst), and mostly too high, where guessing mid-gap is 26% off. Any that it didn't find in the gap (6) count as at its edge. That passed our mark. The tests of the method as it's run here weren't blind: the calculation, and our rules for which values count, were refined after results on those cases had been seen, though nothing was fitted to them."}, "values": {"host_band_gap_eV": 5.45, "stable_charges": [1, -1, -2, -3, -5], "further_charges_may_be_stable": true, "transition_levels": [{"charges": "+1/-1", "above_valence_band_eV": 1.37, "below_conduction_band_eV": 4.08}, {"charges": "-1/-2", "above_valence_band_eV": 3.33, "below_conduction_band_eV": 2.12}, {"charges": "-2/-3", "above_valence_band_eV": 3.49, "below_conduction_band_eV": 1.96}, {"charges": "-3/-5", "above_valence_band_eV": 4.74, "below_conduction_band_eV": 0.71}], "capture_of_a_carrier": {"charge_before": -2, "captures": "hole", "zero_phonon_line_eV": 3.33, "relaxation_energy_eV": 1.26, "mean_phonon_energy_meV": 65, "huang_rhys_factor": 19.5, "classical_barrier_to_nonradiative_capture_eV": 0.85, "emission_peak_if_radiative_eV": 2.07, "emission_width_at_300_K_eV": 0.73}}}, "DD-RSH-CAM": {"method": {"name": "DD-RSH-CAM supercell at one k-point, with the atoms relaxed from where r²SCAN left them after a search in PBEsol, and from the structures that were supplied afterwards, and corrected for its size, with r²SCAN's changes of energy in a larger supercell of 144 atoms", "program": "Our DFT code, after the semilocal runs in VASP 6.6.1, with our own scripts for the search, the relaxations and the size correction", "known_error": "As it's run here, against 31 measured levels of 4d and 5d metals on a site (21 in Si or Ge), this method was 0.17 eV off on average, or 13% of the gap (32% at worst), and mostly too high, where guessing mid-gap is 25% off. Any that it didn't find in the gap (6) count as at its edge. That passed our mark. It gave no value for 2 more. The tests of the method as it's run here weren't blind: the calculation, and our rules for which values count, were refined after results on those cases had been seen, though nothing was fitted to them."}, "values": {"host_band_gap_eV": 6.53, "stable_charges": [1, -1, -2, -3, -5], "further_charges_may_be_stable": true, "transition_levels": [{"charges": "+1/-1", "above_valence_band_eV": 1.84, "below_conduction_band_eV": 4.68}, {"charges": "-1/-2", "above_valence_band_eV": 3.78, "below_conduction_band_eV": 2.75}, {"charges": "-2/-3", "above_valence_band_eV": 4.19, "below_conduction_band_eV": 2.34}, {"charges": "-3/-5", "above_valence_band_eV": 5.55, "below_conduction_band_eV": 0.98}], "capture_of_a_carrier": {"charge_before": -2, "captures": "hole", "zero_phonon_line_eV": 3.78, "relaxation_energy_eV": 1.38, "mean_phonon_energy_meV": 66, "huang_rhys_factor": 21.0, "classical_barrier_to_nonradiative_capture_eV": 1.05, "emission_peak_if_radiative_eV": 2.4, "emission_width_at_300_K_eV": 0.77}}}}, "agreement": "The functionals r²SCAN, HSE06 and DD-RSH-CAM agree that this defect can turn positive (a donor level) or negative (an acceptor level), and that it is stable at a charge of +1, −1, −2, −3 and −5. A level counts here however deep it is, and needn't dope the crystal. Further charges may be stable in each. Of the levels that can be compared, (+1/−1) differs most: r²SCAN, HSE06 and DD-RSH-CAM put it 27%, 25% and 28% of the way up their gaps, and differ by 3% of the gap. These results aren't independent: they share the structures that were supplied, the hybrids otherwise start from r²SCAN's structures and spins, or from each other's, and try no other charge, and r²SCAN takes HSE06's band edges.", "formation_energy_from_the_elements_in_mid_gap": {"about": "The guest comes from its element at 0 K, and any atom that it replaces returns to its own, so no compound limits their chemical potentials. The Fermi level is in the middle of HSE06's gap, and each method has its own lowest charge there. The elements have r²SCAN's structures and magnetic orders in each method, but for weak moments and moves worth under 0.05 eV, and any change that r²SCAN found in a larger supercell is added in each. Unless it's noted otherwise, the r²SCAN and rev-vdW-DF2 values are VASP's, shifted by our DFT code's difference from it on single points in r²SCAN. The HSE06 value comes from the same code and supercells as its levels, with no dispersion forces. The rev-vdW-DF2 value comes from single points in VASP on r²SCAN's structures and spins, at each charge within 0.5 eV of the lowest in r²SCAN. HSE06's and rev-vdW-DF2's formation energies haven't been checked against measurements. HSE06's value rests on elemental Hf, and a hybrid is poorly suited to a metal with partly filled d bands. The shift of VASP's values is 0.26 eV downwards.", "r²SCAN": {"program": "VASP, shifted towards our DFT code", "charge": -1, "energy_eV": 11.68}, "HSE06": {"program": "our DFT code", "charge": -1, "energy_eV": 11.83, "by_charge_with_fermi_level_at_valence_band_top_eV": {"+1": 11.82, "−1": 14.55, "−2": 17.88, "−3": 21.37, "−5": 30.85}}, "rev-vdW-DF2": {"program": "VASP, shifted towards our DFT code", "charge": -1, "energy_eV": 11.13}, "agreement": {"on_the_sign": "they agree", "spread_eV": 0.7, "spread_as_percent_of_the_mean_size": 6}}, "explaining_quantities": {"about": "These are for the first supercell, and the charges that came out stable, except those whose energy is only an estimate. Each functional relaxes from the last one's structure, and stops once it's predicted to gain under 8 meV more (16 in r²SCAN, after its first step), so distances may be a few hundredths of an Å off its own minimum, or still the last one's. One k-point can split bonds that should be equal, by as much as 6% for a soft centre in a narrow gap, and so a splitting of that size doesn't show a real distortion. A guest's move off its site may be false too. Orbitals are Kohn–Sham ones at the supercell's one k-point, which misses the band edges, and count from that functional's own valence-band top with no correction for the cell's charge, so they aren't transition levels. The nearest atoms needn't all be bonded.", "host_band_edges_on_r²SCAN's_structure_with_the_mean_potentials_aligned": {"r²SCAN": {"valence_band_top_eV": 0.0, "conduction_band_bottom_eV": 4.29}, "HSE06": {"valence_band_top_eV": -0.7, "conduction_band_bottom_eV": 4.68}}, "host_static_permittivity_in_r²SCAN_principal_values": [15.5, 19.6, 21.4], "r²SCAN": {"moments_and_shares": "within VASP's atomic spheres", "nearest_atoms_of_the_replaced_atom_Å": {"O": [2.04, 2.05, 2.13, 2.14, 2.15, 2.23, 2.25]}, "by_charge": {"+1": {"no_atom_moved_in_this_functional": true, "nearest_atoms_Å": {"O": [1.98, 1.99, 2.03, 2.04, 2.08, 2.1, 2.87]}, "guest_off_its_site_Å": 0.29, "largest_move_of_a_host_atom_Å": 0.34, "the_cell's_moment_μB": 0, "highest_filled_orbital": {"eV": -0.05, "percent_on_the_guest": 0}, "lowest_empty_orbital": {"eV": 1.56, "percent_on_the_guest": 41}}, "-1": {"no_atom_moved_in_this_functional": true, "nearest_atoms_Å": {"O": [1.96, 1.98, 1.98, 2.04, 2.93, 3.0], "Zr": [3.0]}, "guest_off_its_site_Å": 0.78, "largest_move_of_a_host_atom_Å": 0.26, "the_cell's_moment_μB": 0, "highest_filled_orbital": {"eV": 0.07, "percent_on_the_guest": 10}, "lowest_empty_orbital": {"eV": 2.79, "percent_on_the_guest": 47}}, "-2": {"nearest_atoms_Å": {"O": [2.06, 2.08, 2.09, 2.23, 2.88, 2.9, 2.99]}, "guest_off_its_site_Å": 0.7, "largest_move_of_a_host_atom_Å": 0.31, "the_cell's_moment_μB": 1, "moment_on_the_guest_μB": 0.51, "highest_filled_orbital": {"eV": 1.96, "percent_on_the_guest": 49}, "lowest_empty_orbital": {"eV": 3.01, "percent_on_the_guest": 55}}, "-3": {"nearest_atoms_Å": {"O": [1.99, 2.01, 2.63, 2.65, 2.94], "Hf": [2.81], "Zr": [3.01]}, "guest_off_its_site_Å": 1.23, "largest_move_of_a_host_atom_Å": 0.98, "the_cell's_moment_μB": 0, "highest_filled_orbital": {"eV": 1.04, "percent_on_the_guest": 47}, "lowest_empty_orbital": {"eV": 4.52, "percent_on_the_guest": 6}}, "-5": {"nearest_atoms_Å": {"O": [2.24, 2.81, 2.81, 2.83, 2.85], "Zr": [2.67], "Hf": [2.78]}, "guest_off_its_site_Å": 1.74, "largest_move_of_a_host_atom_Å": 1.69, "the_cell's_moment_μB": 0, "highest_filled_orbital": {"eV": 2.1, "percent_on_the_guest": 35}, "lowest_empty_orbital": {"eV": 4.56, "percent_on_the_guest": 1}}}}, "HSE06": {"moments_and_shares": "Hirshfeld's and Voronoi's, in our DFT code", "nearest_atoms_of_the_replaced_atom_Å": {"O": [2.05, 2.06, 2.14, 2.14, 2.16, 2.24, 2.25]}, "by_charge": {"+1": {"nearest_atoms_Å": {"O": [1.95, 1.95, 2.0, 2.02, 2.05, 2.07, 2.87]}, "guest_off_its_site_Å": 0.29, "largest_move_of_a_host_atom_Å": 0.35, "the_cell's_moment_μB": 0, "highest_filled_orbital": {"eV": -0.07, "percent_on_the_guest": 0}, "lowest_empty_orbital": {"eV": 2.93, "percent_on_the_guest": 36}}, "-1": {"nearest_atoms_Å": {"O": [1.94, 1.97, 1.98, 2.0, 2.94, 3.02], "Zr": [3.0]}, "guest_off_its_site_Å": 0.8, "largest_move_of_a_host_atom_Å": 0.25, "the_cell's_moment_μB": 0, "highest_filled_orbital": {"eV": 0.06, "percent_on_the_guest": 6}, "lowest_empty_orbital": {"eV": 4.24, "percent_on_the_guest": 41}}, "-2": {"nearest_atoms_Å": {"O": [2.05, 2.07, 2.08, 2.22, 2.87, 2.91, 2.98]}, "guest_off_its_site_Å": 0.69, "largest_move_of_a_host_atom_Å": 0.29, "the_cell's_moment_μB": 1, "moment_on_the_guest_μB": 0.54, "highest_filled_orbital": {"eV": 2.03, "percent_on_the_guest": 41}, "lowest_empty_orbital": {"eV": 4.38, "percent_on_the_guest": 49}}, "-3": {"nearest_atoms_Å": {"O": [1.98, 2.0, 2.64, 2.65, 2.92], "Hf": [2.82], "Zr": [3.03]}, "guest_off_its_site_Å": 1.21, "largest_move_of_a_host_atom_Å": 0.94, "the_cell's_moment_μB": 0, "highest_filled_orbital": {"eV": 1.25, "percent_on_the_guest": 43}, "lowest_empty_orbital": {"eV": 5.7, "percent_on_the_guest": 4}}, "-5": {"nearest_atoms_Å": {"O": [2.22, 2.8, 2.81, 2.84, 2.86], "Zr": [2.67], "Hf": [2.77]}, "guest_off_its_site_Å": 1.73, "largest_move_of_a_host_atom_Å": 1.68, "the_cell's_moment_μB": 0, "highest_filled_orbital": {"eV": 2.5, "percent_on_the_guest": 34}, "lowest_empty_orbital": {"eV": 5.72, "percent_on_the_guest": 3}}}}, "DD-RSH-CAM": {"moments_and_shares": "Hirshfeld's and Voronoi's, in our DFT code", "nearest_atoms_of_the_replaced_atom_Å": {"O": [2.05, 2.06, 2.13, 2.14, 2.15, 2.26, 2.26]}, "by_charge": {"+1": {"nearest_atoms_Å": {"O": [1.94, 1.95, 2.0, 2.02, 2.04, 2.07, 2.9]}, "guest_off_its_site_Å": 0.3, "largest_move_of_a_host_atom_Å": 0.37, "the_cell's_moment_μB": 0, "highest_filled_orbital": {"eV": -0.07, "percent_on_the_guest": 0}, "lowest_empty_orbital": {"eV": 4.0, "percent_on_the_guest": 36}}, "-1": {"nearest_atoms_Å": {"O": [1.93, 1.96, 1.98, 1.99, 2.94, 3.03], "Zr": [3.0]}, "guest_off_its_site_Å": 0.81, "largest_move_of_a_host_atom_Å": 0.26, "the_cell's_moment_μB": 0, "highest_filled_orbital": {"eV": 0.05, "percent_on_the_guest": 3}, "lowest_empty_orbital": {"eV": 5.39, "percent_on_the_guest": 40}}, "-2": {"nearest_atoms_Å": {"O": [2.05, 2.08, 2.09, 2.22, 2.85, 2.92, 2.97]}, "guest_off_its_site_Å": 0.68, "largest_move_of_a_host_atom_Å": 0.28, "the_cell's_moment_μB": 1, "moment_on_the_guest_μB": 0.56, "highest_filled_orbital": {"eV": 1.81, "percent_on_the_guest": 38}, "lowest_empty_orbital": {"eV": 5.56, "percent_on_the_guest": 49}}, "-3": {"nearest_atoms_Å": {"O": [1.98, 2.02, 2.64, 2.65, 2.89], "Hf": [2.85], "Zr": [3.05]}, "guest_off_its_site_Å": 1.2, "largest_move_of_a_host_atom_Å": 0.89, "the_cell's_moment_μB": 0, "highest_filled_orbital": {"eV": 1.41, "percent_on_the_guest": 45}, "lowest_empty_orbital": {"eV": 6.78, "percent_on_the_guest": 4}}, "-5": {"nearest_atoms_Å": {"O": [2.21, 2.77, 2.82, 2.85, 2.87], "Zr": [2.67], "Hf": [2.78]}, "guest_off_its_site_Å": 1.72, "largest_move_of_a_host_atom_Å": 1.65, "the_cell's_moment_μB": 0, "highest_filled_orbital": {"eV": 2.96, "percent_on_the_guest": 35}, "lowest_empty_orbital": {"eV": 6.8, "percent_on_the_guest": 3}}}}}, "structure": {"host": {"relaxed_in": "r²SCAN", "relaxed_by": "our DFT code", "cell": {"a": 5.133, "b": 5.204, "c": 5.312, "alpha": 89.89, "beta": 80.57, "gamma": 89.85}, "sites": [["Hf", "2i", 0.2229, 0.4587, 0.2084], ["Zr", "2i", 0.2246, 0.0427, 0.7095], ["O", "2i", 0.0505, 0.7554, 0.9784], ["O", "2i", 0.052, 0.7403, 0.4782], ["O", "2i", 0.4289, 0.167, 0.3435], ["O", "2i", 0.4318, 0.3345, 0.8447]], "starting_structure": "an ordered model of a disordered alloy, made by putting other elements into a structure from the Materials Project or the Crystallography Open Database and relaxing it with the learned potential PET-OMat"}, "defect_in_r²SCAN": {"supercell_vectors_Å": [[-6.006, 5.199, -5.218], [-6.042, -5.209, -5.214], [-3.35, 0.023, 10.493]], "the_16_nearest_atoms_from_the_guest_by_charge_Å": {"+1": [["O", 1.74, 0.94, -0.05], ["O", 0.72, -0.79, -1.68], ["O", 0.98, -1.53, 0.91], ["O", -1.1, 1.42, -0.97], ["O", -1.61, -1.15, -0.66], ["O", -0.74, 1.15, 1.59], ["O", -1.39, -1.34, 2.11], ["Hf", 2.48, 0.33, -2.0], ["Zr", -0.54, -2.35, -2.36], ["O", 1.23, 1.8, -2.65], ["Hf", -2.8, 0.35, -1.96], ["Zr", -2.3, 2.46, 0.7], ["Zr", -2.3, -2.71, 0.75], ["O", -3.51, 1.0, -0.09], ["Zr", 0.3, -2.25, 2.89], ["O", 3.48, -1.21, -0.75]], "-1": [["O", 0.82, -1.78, -0.11], ["O", 1.49, 0.92, -0.92], ["O", -1.0, 1.55, 0.74], ["O", -1.44, -1.05, 0.98], ["O", 0.44, -0.71, -2.81], ["Zr", 0.18, -2.28, 1.94], ["O", -1.55, 1.63, -1.98], ["O", 1.35, -0.71, 2.62], ["O", -2.09, -1.27, -1.81], ["O", 1.87, 1.91, 1.64], ["Hf", -2.12, 0.43, 2.4], ["Hf", 2.09, 0.33, -2.9], ["Zr", 0.16, 3.04, 1.93], ["Zr", -2.55, 2.56, -0.33], ["Zr", -2.53, -2.63, -0.33], ["Zr", 2.62, 2.56, -0.27]], "-2": [["O", 0.82, -1.89, 0.0], ["O", 1.59, 0.98, -0.92], ["O", -1.06, 1.55, 0.91], ["O", -1.54, -1.16, 1.13], ["O", 0.46, -0.72, -2.75], ["O", -1.52, 1.6, -1.88], ["O", -2.07, -1.3, -1.72], ["Zr", 0.18, -2.28, 1.99], ["O", 1.37, -0.74, 2.71], ["O", 1.9, 1.89, 1.73], ["Hf", -2.1, 0.38, 2.47], ["Hf", 2.12, 0.33, -2.82], ["Zr", -2.53, 2.52, -0.21], ["Zr", 0.16, 2.99, 2.02], ["Zr", -2.49, -2.63, -0.22], ["Zr", 2.65, 2.53, -0.2]], "-3": [["O", -0.04, -1.94, 0.45], ["O", 0.35, 1.66, -1.09], ["O", -1.87, 1.36, 1.25], ["O", -0.35, -0.93, -2.45], ["Hf", 1.23, 0.24, -2.52], ["O", 1.06, 1.78, 2.09], ["Zr", 1.76, 2.43, 0.15], ["O", 2.41, -1.38, -1.28], ["O", -2.42, -1.39, 1.52], ["O", 0.51, -0.87, 3.05], ["O", -2.44, 1.44, -1.58], ["Zr", 1.74, -2.89, 0.15], ["O", 2.86, -1.29, 1.38], ["Zr", -0.73, -2.38, 2.35], ["O", 2.88, 1.26, -1.48], ["O", -2.91, -1.44, -1.4]], "-5": [["O", -0.6, -2.15, 0.13], ["Zr", 1.25, 2.36, -0.18], ["Hf", 0.71, 0.21, -2.68], ["O", 0.69, 1.88, 1.97], ["O", -0.8, -1.03, -2.48], ["O", -2.31, 1.31, 0.98], ["O", 0.07, 2.05, -1.97], ["O", 0.02, -0.89, 2.76], ["O", 2.03, -1.47, -1.53], ["Hf", 1.78, 0.16, 2.45], ["O", 2.5, -1.38, 1.14], ["Zr", 1.26, -2.9, -0.1], ["O", 2.5, 1.2, -1.73], ["O", 2.93, 1.19, 0.87], ["Zr", -1.2, -2.45, 2.04], ["O", -2.9, -1.46, 1.23]]}}}, "notes": {"on all the methods": ["Charges from +1 to −5 were calculated, in a supercell of 72 atoms whose images lie 9.5 Å apart. There, at one mean-value k-point, away from Γ, VASP relaxed 119 defect structures with PBEsol, and then, with r²SCAN, the best at each charge that the defect held. A relaxation stops, often at its first step in the second functional, once it is predicted to gain under 4 meV more in the first or 8 meV in the second (16 after its first step), and that gain is counted. One that runs out of steps may have up to 50 meV left. The size correction (after Kumagai and Oba) uses a static permittivity of 16 to 21 by axis. Of the structures in PBEsol, 60 began from random distortions, at charges of +1, 0, −1, −2 and −3. Where PBEsol left other forms near the best there, the lowest few were relaxed in r²SCAN too. Last, seven in PBEsol began from the best structure of a nearby charge. That stage, with its finds carried to nearby charges, lowered the first supercell's own state by 0.31 eV at −3. After all that, two more structures were supplied, since other runs of ours suggested a lower state or a further stable charge. At −5 there was one that we had relaxed from the same defect's structure in a like crystal. At −4 there was one that we had relaxed from the structure that was supplied at the next charge. Each was relaxed in r²SCAN in the first supercell and, if it was sound there, in the larger one, which decides. At −4 and −5 it gave the only state that the defect holds by itself in r²SCAN. This study's search in PBEsol hadn't reached −4 and −5.", "Only the nearest neighbours are listed, so longer bonds may be left out.", "Every value leaves out spin–orbit coupling, which in r²SCAN hardly changes the host's gap. It is strong in the 5d shell of Au, so any level or spin that involves that shell is less sure.", "The host was relaxed with its symmetry kept. On a coarser k-mesh that both codes took, VASP's gap with the supercell's PAW files differs from our DFT code's in HSE06 by −0.027 eV (−0.5%), and in DD-RSH-CAM by −0.047 eV (−0.7%). The conduction-band bottom is set by our DFT code's gap, so depths below it from VASP's cells would change by as much against VASP's own.", "DD-RSH-CAM's share of exact exchange comes from the electronic permittivity in r²SCAN, and wasn't made self-consistent. Fitted to the screening in the random-phase approximation on r²SCAN's bands, its inverse range is 1.49 Å⁻¹.", "The search can still miss a lower structure. In 91 settled defects of a random sample, twelve further random starting structures at each charge that they held lowered the least energy at some Fermi level by over 0.1 eV in 11, in r²SCAN's first supercell. The median of those falls was 0.4 eV (17% of the gap), and the largest 1.9 eV. Counting unstable charges too, 27 of 424 states fell by over 0.1 eV. This record's values include no such further random structures.", "At a charge of −3, the stage with random starts replaced the search's earlier state, for a gain of under 0.5 eV. That earlier state didn't go on to any larger supercell or hybrid, where it could be the lower. ", "To scale any error here, 0.1 eV is 1.9% of this crystal's gap in HSE06. The tests and other runs of ours that the methods' notes cite mostly used earlier builds of the programs."], "on r²SCAN": ["Aligned by the mean electrostatic potential, HSE06's valence-band top lies 0.70 eV below r²SCAN's, and its conduction-band bottom 0.39 eV above r²SCAN's, whose gap is 4.29 eV with the supercell's settings. Unless it is said below, a deep level stays put while those edges move, so its depth changes by that edge's shift.", "With r²SCAN, VASP also relaxed the states that are stable or nearly so in a larger supercell, of 144 atoms whose images lie 12.4 Å apart, and corrected them likewise. That changed their energies by +0.04 eV at +1, +0.04 eV at 0, +0.02 eV at −1, −0.01 eV at −2, −0.01 eV at −3, −0.08 eV at −4 and −0.17 eV at −5. The results include those changes, while the structures and the relaxation that follows a capture are the first cell's. Any other charge takes the change of the nearest one that was repeated. Counting from the valence-band top, the first cell alone gave (+1/−1) at 1.48 eV; (−1/−2) at 3.31 eV; (−2/−3) at 3.42 eV; (−3/−5) at 4.66 eV.", "The level (+1/−1) takes more than one electron at once (negative U), and there the charge 0 lies 0.25 eV higher. The level (−3/−5) takes more than one electron at once (negative U), and there the charge −4 lies 0.62 eV higher.", "At a charge of −1, it has 4 O at 1.96 to 2.04 Å, where Hf had 7 O at 2.04 to 2.25 Å (of which 3 O are now 2.93 to 3.04 Å away), and lies 0.8 Å off the site. At a charge of −2, with one unpaired electron and 53% of the atoms' spin on one Au, it has 4 O at 2.06 to 2.23 Å, where Hf had 7 O at 2.04 to 2.25 Å (of which 3 O are now 2.88 to 2.99 Å away), and lies 0.7 Å off the site. At a charge of +1, it has 6 O at 1.98 to 2.10 Å, where Hf had 7 O at 2.04 to 2.25 Å (of which 1 O is now 2.87 Å away), and lies 0.3 Å off the site. At a charge of −3, it has 2 O at 2.00 Å, where Hf had 7 O at 2.04 to 2.25 Å (of which 5 O are now 2.63 to 3.54 Å away), and lies 1.2 Å off the site, and one O atom has moved 1.0 Å off its site. At a charge of −5, it has 1 O at 2.24 Å and 1 Zr at 2.67 Å, where Hf had 7 O at 2.04 to 2.25 Å (of which 6 O are now 2.81 to 4.07 Å away), and lies 1.7 Å off the site, and one O atom has moved 1.7 Å away from the defect's site.", "At a charge of −2 the defect can capture a hole from the valence-band top, which frees 3.28 eV. The atoms then move, by 2.1 amu^½ Å in mass-weighted distance, and give 1.09 eV to phonons, so the emission peaks at 2.19 eV. Of that relaxation, 0.30 eV is the correction for the cell's size, mostly for the ions' polarisation beyond it. The motion and its forces are only those within the cell. By the forces that set off that motion, the phonons' mean energy is 63 meV, and so the Huang–Rhys factor is 17. That makes the band 0.62 eV wide at half its height in the cold, and 0.67 eV at 300 K. The two states' parabolas cross 1.1 eV up, which is the classical barrier to capture without light. Any error in HSE06's gap passes into these energies. Stiff modes rule the phonons' mean energy, so the Huang–Rhys factor is a lower bound. This isn't the light of a transition within Au's own d or f shells, which wasn't calculated. The hole is taken from its band's edge, though by this method it first traps itself in this crystal, by 0.35 eV, which would lower the zero-phonon line by as much. In our tests of an earlier version of this method in GaN, emission peaks were 0.15 to 0.9 eV too low, or 4 to 26% of its gap.", "Where Au has a partly filled d or f shell, its levels are less sure, since r²SCAN misplaces such a shell. At a charge of −5 the correction for the cell's size is 2.0 eV. It takes the charge as a point, and hasn't been tested here at so high a charge, so what rests on that state is less sure than usual. The study stops at a charge of −5, though the defect may have room for more electrons. So a level may be missing, and the formation energy too high where the Fermi level is high.", "O₂ is taken as no richer than at 1000 K and 1 bar, and all else is at 0 K. With the Fermi level less than 1.42 eV below the conduction-band bottom its energy is below zero, so it would form until it had pushed the Fermi level back.", "The size correction reaches 2.0 eV in the first supercell, so the energy at a charge of −5 is less sure. The charge −2 is stable by only 0.07 eV, which is within this method's error, so it may not be stable at all. HSE06 often makes so wide a gap too narrow, by a few tenths of an eV or, in the widest, by over 2 eV, so levels may lie further from one edge or both than is given, and one just inside the true gap may be missed. The edges' error also passes into the formation energies of charged states, and of those with a shallow or localised carrier.", "The chemical potentials rest on energies at 0 K in r²SCAN, by our DFT code, of the elements, the host and any competing phases, each relaxed within its symmetry and searched for lower magnetic states in small cells. Those phases were picked from lists of known and predicted crystals by earlier calculations and learned potentials' estimates, so one may have been missed. Unmeasured cells that seem to be only the host with a little of the guest weren't counted."], "on HSE06": ["Our DFT code then relaxed the perfect cell and seven of the defect's structures in HSE06, on the same lattice. The perfect cell's atoms moved by up to 0.02 Å, which gained 0.10 eV, and the defect's structures were given the same moves beforehand. The valence-band top and the gap of 5.45 eV are HSE06's by our DFT code for the crystal's own cell, whose atoms were relaxed likewise, but on a k-mesh and with its symmetry kept. That widened the gap by 0.07 eV.", "At each structure's end our DFT code searched for a lower electronic state, with the net spin free. The atoms were held in that search, so it can miss a state that is lower only once they have moved. For the states that count it found none more than 0.03 eV lower.", "Last, this hybrid relaxed the defect straight from each supplied structure. At −4 and −5 that gave the state that counts, whose gain on relaxing is from there.", "With r²SCAN, VASP also relaxed the states that are stable or nearly so in a larger supercell, of 144 atoms whose images lie 12.4 Å apart, and corrected them likewise. That changed their energies by +0.04 eV at +1, +0.04 eV at 0, +0.02 eV at −1, −0.01 eV at −2, −0.01 eV at −3, −0.08 eV at −4 and −0.17 eV at −5. HSE06 wasn't run in that cell, and its energies at those charges are given the same changes. Any other charge takes the change of the nearest one that was repeated.", "As the Fermi level rises through the gap, the defect's charge goes from +1 to −1, then −2, then −3, then −5. (+1/−1) lies 1.37 eV above the valence-band top and 4.08 eV below the conduction-band bottom. It takes more than one electron at once (negative U), and there the charge 0 lies 0.32 eV higher. (−1/−2) lies 3.33 eV above the valence-band top and 2.12 eV below the conduction-band bottom. (−2/−3) lies 3.49 eV above the valence-band top and 1.96 eV below the conduction-band bottom. (−3/−5) lies 4.74 eV above the valence-band top and 0.71 eV below the conduction-band bottom. It takes more than one electron at once (negative U), and there the charge −4 lies 0.68 eV higher.", "Counting from the valence-band top, the study from r²SCAN's energies, in HSE06's gap of 5.38 eV on r²SCAN's structure, has (+1/−1) at 1.47 eV; (−1/−2) at 3.28 eV; (−2/−3) at 3.42 eV; (−3/−5) at 4.58 eV.", "At a charge of −1, it has 4 O at 1.94 to 2.00 Å, where Hf had 7 O at 2.05 to 2.25 Å (of which 3 O are now 2.94 to 3.05 Å away), and lies 0.8 Å off the site. At a charge of −2, with one unpaired electron and 53% of the atoms' spin on one Au, it has 4 O at 2.05 to 2.22 Å, where Hf had 7 O at 2.05 to 2.25 Å (of which 3 O are now 2.87 to 2.98 Å away), and lies 0.7 Å off the site. At a charge of +1, it has 6 O at 1.95 to 2.07 Å, where Hf had 7 O at 2.05 to 2.25 Å (of which 1 O is now 2.87 Å away), and lies 0.3 Å off the site. At a charge of −3, it has 2 O at 1.99 Å, where Hf had 7 O at 2.05 to 2.25 Å (of which 5 O are now 2.64 to 3.52 Å away), and lies 1.2 Å off the site, and one O atom has moved 0.9 Å off its site. At a charge of −5, it has 1 O at 2.22 Å and 1 Zr at 2.67 Å, where Hf had 7 O at 2.05 to 2.25 Å (of which 6 O are now 2.81 to 4.07 Å away), and lies 1.7 Å off the site, and one O atom has moved 1.7 Å away from the defect's site.", "The defect's own relaxation in HSE06 gained 0.07 eV at +1, 0.04 eV at 0, 0.03 eV at −1, 0.01 eV at −2, 0.02 eV at −3, 0.02 eV at −4 and 0.02 eV at −5.", "At a charge of −2 the defect can capture a hole from the valence-band top, which frees 3.33 eV. The atoms then move, by 2.4 amu^½ Å in mass-weighted distance, and give 1.26 eV to phonons, so the emission peaks at 2.07 eV. Of that relaxation, 0.30 eV is the correction for the cell's size, mostly for the ions' polarisation beyond it. The motion and its forces are only those within the cell. By the forces that set off that motion, the phonons' mean energy is 65 meV, and so the Huang–Rhys factor is 20. That makes the band 0.67 eV wide at half its height in the cold, and 0.73 eV at 300 K. The two states' parabolas cross 0.85 eV up, which is the classical barrier to capture without light. Any error in HSE06's gap passes into these energies. Stiff modes rule the phonons' mean energy, so the Huang–Rhys factor is a lower bound. This isn't the light of a transition within Au's own d or f shells, which wasn't calculated. This hybrid's light, as it's calculated here, wasn't checked against measurement.", "Where Au has a partly filled d or f shell, its levels are less sure, since its starting structures and spins come mostly from semilocal functionals, and a hybrid too can misplace such a shell. At a charge of −5 the correction for the cell's size is 2.9 eV. It takes the charge as a point, and hasn't been tested here at so high a charge, so what rests on that state is less sure than usual. The study stops at a charge of −5, though the defect may have room for more electrons. So a level may be missing where the Fermi level is high.", "The charge −2 is stable by only 0.08 eV, which is within this method's error, so it may not be stable at all. HSE06 often makes so wide a gap too narrow, by a few tenths of an eV or, in the widest, by over 2 eV, so levels may lie further from one edge or both than is given, and one just inside the true gap may be missed."], "on DD-RSH-CAM": ["Our DFT code then relaxed the perfect cell and seven of the defect's structures in DD-RSH-CAM, on the same lattice. The perfect cell's atoms moved by up to 0.06 Å, which gained 0.20 eV, and the defect's structures were given the same moves beforehand. The valence-band top and the gap of 6.53 eV are DD-RSH-CAM's by our DFT code for the crystal's own cell, whose atoms were relaxed likewise, but on a k-mesh and with its symmetry kept. That widened the gap by 0.14 eV. DD-RSH-CAM's share of exact exchange falls from 100% at short range to 21% at long range, which is the inverse of the crystal's electronic permittivity, and is half way between at 0.3 Å. Where a band edge is made of d levels whose shell isn't full, DD-RSH-CAM's gap can be far too wide: by 1 to 3 eV in the monoxides from MnO to NiO (Liu et al., 2020, J. Phys.: Condens. Matter 32, 015502). In our tests it is 0.7 eV too wide in TiO₂, whose shell is empty, and in LiCoO₂, whose cobalt has no moment, it is 6.5 eV where HSE06 gives 4.2.", "At each structure's end our DFT code searched for a lower electronic state, with the net spin free. The atoms were held in that search, so it can miss a state that is lower only once they have moved. For the states that count it found none more than 0.03 eV lower.", "Last, this hybrid relaxed the defect straight from each supplied structure. At −4 and −5 that gave the state that counts, whose gain on relaxing is from there.", "With r²SCAN, VASP also relaxed the states that are stable or nearly so in a larger supercell, of 144 atoms whose images lie 12.4 Å apart, and corrected them likewise. That changed their energies by +0.04 eV at +1, +0.04 eV at 0, +0.02 eV at −1, −0.01 eV at −2, −0.01 eV at −3, −0.08 eV at −4 and −0.17 eV at −5. DD-RSH-CAM wasn't run in that cell, and its energies at those charges are given the same changes. Any other charge takes the change of the nearest one that was repeated.", "As the Fermi level rises through the gap, the defect's charge goes from +1 to −1, then −2, then −3, then −5. (+1/−1) lies 1.84 eV above the valence-band top and 4.68 eV below the conduction-band bottom. It takes more than one electron at once (negative U), and there the charge 0 lies 0.27 eV higher. (−1/−2) lies 3.78 eV above the valence-band top and 2.75 eV below the conduction-band bottom. (−2/−3) lies 4.19 eV above the valence-band top and 2.34 eV below the conduction-band bottom. (−3/−5) lies 5.55 eV above the valence-band top and 0.98 eV below the conduction-band bottom. It takes more than one electron at once (negative U), and there the charge −4 lies 0.66 eV higher.", "Counting from the valence-band top, the study from r²SCAN's energies, in HSE06's gap of 5.4 eV, has (+1/−1) at 1.47 eV; (−1/−2) at 3.28 eV; (−2/−3) at 3.42 eV; (−3/−5) at 4.58 eV. That puts (+1/−1) 3.91 eV, (−1/−2) 2.09 eV, (−2/−3) 1.96 eV and (−3/−5) 0.80 eV below HSE06's conduction-band bottom.", "At a charge of −1, it has 4 O at 1.93 to 1.99 Å, where Hf had 7 O at 2.05 to 2.26 Å (of which 3 O are now 2.94 to 3.06 Å away), and lies 0.8 Å off the site. At a charge of −2, with one unpaired electron and 54% of the atoms' spin on one Au, it has 4 O at 2.05 to 2.22 Å, where Hf had 7 O at 2.05 to 2.26 Å (of which 3 O are now 2.85 to 2.97 Å away), and lies 0.7 Å off the site. At a charge of +1, it has 6 O at 1.94 to 2.07 Å, where Hf had 7 O at 2.05 to 2.26 Å (of which 1 O is now 2.90 Å away), and lies 0.3 Å off the site. At a charge of −3, it has 2 O at 1.98 to 2.02 Å, where Hf had 7 O at 2.05 to 2.26 Å (of which 5 O are now 2.64 to 3.50 Å away), and lies 1.2 Å off the site, and one O atom has moved 0.9 Å off its site. At a charge of −5, it has 1 O at 2.21 Å and 1 Zr at 2.67 Å, where Hf had 7 O at 2.05 to 2.26 Å (of which 6 O are now 2.82 to 4.05 Å away), and lies 1.7 Å off the site, and one O atom has moved 1.6 Å away from the defect's site.", "The defect's own relaxation in DD-RSH-CAM gained 0.12 eV at +1, 0.07 eV at 0, 0.06 eV at −1, 0.03 eV at −2, 0.09 eV at −3, 0.09 eV at −4 and 0.10 eV at −5.", "At a charge of −2 the defect can capture a hole from the valence-band top, which frees 3.78 eV. The atoms then move, by 2.6 amu^½ Å in mass-weighted distance, and give 1.38 eV to phonons, so the emission peaks at 2.40 eV. Of that relaxation, 0.31 eV is the correction for the cell's size, mostly for the ions' polarisation beyond it. The motion and its forces are only those within the cell. By the forces that set off that motion, the phonons' mean energy is 66 meV, and so the Huang–Rhys factor is 21. That makes the band 0.71 eV wide at half its height in the cold, and 0.77 eV at 300 K. The two states' parabolas cross 1.0 eV up, which is the classical barrier to capture without light. Any error in DD-RSH-CAM's gap passes into these energies. Stiff modes rule the phonons' mean energy, so the Huang–Rhys factor is a lower bound. This isn't the light of a transition within Au's own d or f shells, which wasn't calculated. This hybrid's light, as it's calculated here, wasn't checked against measurement.", "Where Au has a partly filled d or f shell, its levels are less sure, since its starting structures and spins come mostly from semilocal functionals, and a hybrid too can misplace such a shell. At a charge of −5 the correction for the cell's size is 3.0 eV. It takes the charge as a point, and hasn't been tested here at so high a charge, so what rests on that state is less sure than usual. The study stops at a charge of −5, though the defect may have room for more electrons. So a level may be missing where the Fermi level is high."]}, "run_times": ["HSE06 single point, with a search for lower states, in our DFT code, 2 runs (72 atoms): 298 to 518 s each on 8 vCPUs (AMD EPYC).", "HSE06 relaxation, with a search for lower states, in our DFT code, 6 runs (72 atoms): 307 to 1,538 s each on 8 vCPUs (AMD EPYC, Intel Xeon).", "HSE06 band edges of the host in our DFT code (12 atoms): 26 s on 16 vCPUs (AMD EPYC).", "HSE06 relaxation of the host's own cell in our DFT code (12 atoms): 180 s on 8 vCPUs (Intel Xeon).", "HSE06 band edges of the host in our DFT code (12 atoms): 40 s on 8 vCPUs (AMD EPYC).", "DD-RSH-CAM single point, with a search for lower states, in our DFT code, 2 runs (72 atoms): 738 to 946 s each on 8 vCPUs (AMD EPYC, Intel Xeon).", "DD-RSH-CAM relaxation, with a search for lower states, in our DFT code, 6 runs (72 atoms): 609 to 1,775 s each on 8 vCPUs (AMD EPYC).", "DD-RSH-CAM band edges of the host in our DFT code (12 atoms): 32 s on 16 vCPUs (AMD EPYC).", "DD-RSH-CAM relaxation of the host's own cell in our DFT code (12 atoms): 278 s on 8 vCPUs (Intel Xeon).", "DD-RSH-CAM band edges of the host in our DFT code (12 atoms): 132 s on 8 vCPUs (AMD EPYC).", "HSE06 relaxation, with a search for lower states, in our DFT code, 2 runs (72 atoms): 19 to 34 s each on one H100.", "DD-RSH-CAM relaxation, with a search for lower states, in our DFT code, 2 runs (72 atoms): 41 to 46 s each on one H100.", "HSE06 single point of a reference in our DFT code, 2 runs (1 to 2 atoms): 15 to 61 s each on 8 vCPUs (AMD EPYC).", "r²SCAN single point, with a search for lower states, in our DFT code, 6 runs (72 atoms): 38 to 222 s each on 8 vCPUs (AMD EPYC, AMD EPYC 9755, Intel Xeon).", "r²SCAN single point of a reference in our DFT code, 2 runs (1 to 2 atoms): 7 s each on 8 vCPUs (AMD EPYC, Intel Xeon).", "G₀W₀ of the host in our DFT code (12 atoms): 14 s on 16 vCPUs (AMD EPYC).", "G₀W₀ of a doped supercell in our DFT code, 3 runs (72 atoms): 55 to 164 s each on 16 vCPUs (Intel Xeon)."]}